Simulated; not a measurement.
{"formula": "SrPd2SnAs", "space_group": "P4/nmm", "property": "optical response and colour of a metal", "method": {"name": "r²SCAN", "program": "dft", "known_error": "In our tests on 21 metals, its reflectance near 633 nm missed the measured one by 4 percentage points in the median, but by 19 to 28 in copper, TiN and AuAl₂, and in an earlier test by 38 in VN."}, "notes": ["The spectrum is that of independent particles, without local fields or spin–orbit coupling. The free electrons' damping isn't calculated, but taken as 0.1 eV. The transitions between bands are smeared by 0.1 eV, and their lifetimes, which would smooth peaks and dips, are left out.", "A reflectance is a flat surface's at normal incidence, and the colour is that of its mirror reflection in daylight. They and ε are means over polarisations. The film is free-standing and has that mean ε, and the sunlight is AM1.5G. The sphere is far smaller than the wavelength, and a value for a range is a mean over photon energy.", "The lowest plasmon is taken as the first energy at which ε₁ rises through zero with an ε₂ under 2, or under 5 if that zero is sharp. The strongest peak of energy loss can lie far higher. Over 8 eV ε₁ often grazes zero, so the plasmon can be many eV wide, and another zero could have counted. Its energy hasn't been tested against measurement."], "values": {"unscreened_plasma_energy_of_free_electrons_eV": 4.81, "least_unscreened_plasma_energy_over_polarisations_eV": 2.89, "polarisation_of_plasmon_and_onset": "across c", "lowest_plasmon_eV": 11.71, "interband_onset_eV": null, "reflectance_percent": {"450 nm": 37, "550 nm": 54, "633 nm": 62, "650 nm": 64}, "permittivity_at_633_nm": {"ε1": -7.4, "ε2": 9.9}, "interband_ε2": {"0.5 eV": 27, "0.75 eV": 34, "1 eV": 31, "1.25 eV": 27, "1.5 eV": 17, "2 eV": 9.3, "3 eV": 6.7, "5 eV": 7.5}, "plasmonic_quality_−ε1/ε2_at_633_nm": 0.75, "colour_CIELAB": {"L*": 79, "a*": 1, "b*": 18, "C*": 18}, "sunlight_absorbed_by_an_opaque_piece_percent": 37, "daylight_through_a_10_nm_film_percent": 44, "width_of_hyperbolic_range_eV": 0.0, "absorption_of_a_small_sphere_in_water_um2_per_um3": {"400 to 700 nm": 32, "700 to 1350 nm": 4.9}, "mean_interband_ε2_from_800_to_2500_nm": 28}, "structure": {"origin_choice": 2, "cell": {"a": 4.668, "c": 10.055}, "sites": [["Sr", "2c", 0.25, 0.25, 0.2666], ["Pd", "2a", 0.75, 0.25, 0], ["Pd", "2c", 0.25, 0.25, 0.6045], ["Sn", "2c", 0.25, 0.25, 0.8729], ["As", "2b", 0.75, 0.25, 0.5]], "relaxed_in": "r²SCAN", "starting_structure": "a calculated one from the Open Quantum Materials Database"}, "ground_state": {"method": "r²SCAN", "program": "dft", "energy_above_hull_meV_per_atom": 70, "magnetic_order": "none"}, "notes_on_the_results": {"notes": ["The free electrons' plasma energy is 4.81 eV (5.5 across c and 2.9 along c). The plasmon is given for light polarised across c, where the crystal conducts best. That polarisation's ε₁ first rises through zero at 2.65 eV, but with an ε₂ of 6.0 that is too damped to count as a plasmon. The lowest zero that is sharp, or has little loss, is the plasmon at 11.71 eV.", "Up to 8 eV, the mean ε₂ of the transitions between bands has a local peak of 7.7 at 4.8 eV. For light polarised across c, the ε₂ of the transitions between bands is already over 1 at 0.3 eV, the lowest energy that is looked at, so no onset is given. A clear window, in which it stays under 1 just above the plasmon, is looked for only where the plasmon lies under 5 eV.", "Between 0.5 and 5 eV, a small sphere of it in water absorbs with its most prominent peak at 3.49 eV, where its cross-section for each volume is 46 μm² per μm³ and ε is −0.45 + 4.2i for the polarisation that absorbs most. By 5 eV that cross-section has risen further, to 60. The sphere's plasmon needs ε₁ near −3.5 and a small ε₂.", "From 5.50 eV to 6.67 eV, ε₁ is negative for one polarisation and positive for another, and that is the widest of several such stretches. But to count as hyperbolic it has to be larger in size than ε₂ in both, and no such range is 0.05 eV wide. Within that stretch it comes nearest at 6.24 eV, where ε is −0.91 + 4.4i across c and 0.85 + 4.9i along c."]}, "run_times": {"this_property": ["r²SCAN single point with independent-particle optics (10 atoms, 294 k-points, 147-point k-mesh for the optics, 171 bands, k·p interpolation between the k-points): 2.1 min on 4 vCPUs (Intel Xeon)."]}}